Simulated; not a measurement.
{"formula": "FeCO3", "space_group": "R-3c", "property": "the elastic constants, and the bulk, shear and Young's moduli, in a hybrid", "method": {"name": "small strains in a hybrid, starting from the crystal as relaxed in r²SCANh", "program": "dft", "run_in": "r²SCANh", "as_run": ["The DFT code strained the relaxed crystal in r²SCANh. Its stresses aren't corrected for its coarse k-mesh, since we make no such correction for a magnetic insulator."], "by_quantity": ["bulk modulus: r²SCANh, Hill's mean"], "in_general": "The crystal is strained slightly along each independent direction, in the hybrid that relaxed it and its own magnetic order. Each cell's atoms are relaxed on a coarse k-mesh, and r²SCAN's change of stress on a fine one corrects for that, except in a magnetic or correlated insulator, or where a strain nearly closes r²SCAN's gap. The moduli are Hill's means at 0 K. The DFT code relaxes the crystal and each strained cell's atoms, and gives the stresses. Our own scripts combine them and fit the constants."}, "notes": ["The DFT code strained the relaxed crystal in r²SCANh. Its stresses aren't corrected for its coarse k-mesh, since we make no such correction for a magnetic insulator."], "structure": {"cell": {"a": 4.675, "c": 15.28}, "sites": [["Fe", "6b", 0, 0, 0], ["C", "6a", 0, 0, 0.25], ["O", "18e", 0.2741, 0, 0.25]], "relaxed_in": "r²SCANh", "starting_structure": "a measured one from the Crystallography Open Database"}, "values": {"bulk_modulus_in_GPa": 128, "shear_modulus_in_GPa": 47, "Young's_modulus_in_GPa": 127}, "notes_on_the_results": {"notes": ["Elastic constants in GPa (atoms relaxed under strains of about 1%, x along a and y in the plane of a and b, averaged over magnetic domains): C₁₁ = 233, C₁₂ = 123, C₁₃ = 84.2, C₃₃ = 149, C₄₄ = 41.0, C₁₄ = 9.5.", "A polycrystal, by Hill's mean: bulk modulus 128 GPa, shear modulus 47.4 GPa, Young's modulus 127 GPa, Poisson's ratio 0.33."]}, "run_times": {"this_calculation": ["r²SCANh relaxation in a fixed cell for the elastic constants, 9 runs (20 atoms, 36 k-points, spin-polarised): from 6.1 min (2 steps) to 54 min (7 steps) on 16 vCPUs, summing to 4.1 h.", "r²SCANh relaxation in a fixed cell for the elastic constants, with its SCF unconverged (20 atoms, 36 k-points, spin-polarised): 78 s on 16 vCPUs (AMD EPYC).", "Together these used 66 vCPU-hours."]}}